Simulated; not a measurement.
{"formula": "Ce2NiB10", "space_group": "Pbam", "property": "orbital make-up of the electronic states", "method": {"name": "r²SCAN, with Löwdin's projections of the states", "program": "our DFT code", "known_error": "In our tests on 61 crystals, our DFT code and VASP agreed within 0.05 eV on a centre and 1 point on a share nine times in ten, but another choice of orbitals often changes a share by 10 to 60% of itself, and typically moves a centre by 0.1 eV, or by 0.3 for an early metal's d and 0.7 for a metal's p."}, "notes": ["Our DFT code projects the states on free atoms' orbitals, made orthogonal by Löwdin's method, and our own script averages over energy, so counts and shares are approximate.", "A shell's centre is the mean energy of the middle 80% of its filled states, over all its element's atoms, and its marks are the means around their 10% and 90% points. Its count includes its share of the bonds, so a formally empty shell has one too.", "Energies are from the Fermi level, and states are counted down to −12 eV, or −17 for Ce 5d and B 2p. A shell may have gaps between its marks, so its centre is a mean and needn't be a level. Weight in a distant band can pull a mark far out, and the centre too.", "Densities of states are of both spins, and are converged to about 5%, except beside narrow peaks and in dips. Those at the Fermi level are averaged over about 0.1 eV, so beside a steep edge they take in its tail.", "The rest of the states lies in shells that aren't named, such as most elements' outer s, or in no orbital, as between the atoms. Most metals' empty p shells aren't projected on, so their neighbours' counts and shares take in part of that weight.", "The d shell of Ce is wide enough to take in part of the neighbours' states, so its weight in the filled states and at the Fermi level can be too high.", "These states are calculated without spin–orbit coupling, which would split Ce 4f.", "The remaining notes are on the crystal's structure and ground state.", "r²SCAN leaves the 4f electron of trivalent Ce at the Fermi level, which can make an insulator a metal. A partly filled 4f shell has several states in r²SCAN, and a calculation can end in one that is up to 0.1 eV per atom above the lowest.", "r²SCAN can give a metal moments that are too large, or that the real one lacks, and can choose the wrong order."], "values": {"filled_shells": {"Ce 5d": {"electrons_per_atom": 1.9, "centre_eV": -4.2, "lower_mark_eV": -9.6, "upper_mark_eV": -0.6}, "Ce 4f": {"electrons_per_atom": 1.1, "centre_eV": -0.73, "lower_mark_eV": -3.4, "upper_mark_eV": -0.1}, "Ni 3d": {"electrons_per_atom": 8.6, "centre_eV": -3.02, "lower_mark_eV": -4.9, "upper_mark_eV": -1.5}, "B 2p": {"electrons_per_atom": 2.4, "centre_eV": -5.0, "lower_mark_eV": -10.7, "upper_mark_eV": -1.8}}, "states_at_the_fermi_level_per_eV_per_atom": 0.46, "mean_states_per_eV_per_atom_in_ranges_from_the_fermi_level": {"−1.5 to 0 eV": 0.23, "−0.3 to 0 eV": 0.42, "0 to 0.3 eV": 0.73, "0 to 1.5 eV": 1.32}, "shares_at_the_fermi_level_percent": {"Ce 4f": 73, "B 2p": 13, "Ce 5d": 7, "Ni 3d": 6, "the rest": 2}, "states_at_the_fermi_level_per_eV_per_atom_of_its_element": {"Ce 5d": 0.19, "Ce 4f": 2.16, "Ni 3d": 0.34, "B 2p": 0.079}}, "structure": {"cell": {"a": 5.604, "b": 11.15, "c": 4.168}, "sites": [["Ce", "4g", 0.1866, 0.3622, 0], ["Ni", "2b", 0, 0, 0.5], ["B", "4h", 0.031, 0.187, 0.5], ["B", "4h", 0.1266, 0.5407, 0.5], ["B", "4h", 0.1579, 0.6977, 0.5], ["B", "8i", 0.1993, 0.1135, 0.1996]], "relaxed_in": "r²SCAN", "starting_structure": "a measured one from the Crystallography Open Database"}, "ground_state": {"method": "r²SCAN", "program": "our DFT code", "energy_above_hull_meV_per_atom": 0, "magnetic_order": "ferromagnetic"}, "notes_on_the_results": {"notes": ["Within 1.5 eV of the Fermi level the density of states, per eV and atom and averaged over about 0.1 eV, is highest (1.91) at +1.15 eV. It stays above half of that from +0.28 to +1.38 eV. Within 1.5 eV of the Fermi level it is lowest (0.094) at −1.15 eV."]}, "run_times": {"this_property": ["Our DFT code, r²SCAN single point with density of states (26 atoms, 252 k-points, 1,152-point k-mesh for the density of states, spin-polarised): 3.5 min on 16 vCPUs (AMD EPYC)."]}}